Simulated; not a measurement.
{"formula": "Au4InSnSb2", "space_group": "I4/mmm", "property": "Mössbauer parameters", "of": {"nucleus": "197Au"}, "method": {"name": "r²SCAN", "program": "dft", "known_error": "Those of linear gold(I) were 11 to 38% too small, and those of square-planar gold(III) up to 1.9 mm/s off, most of all where the measured one is near zero."}, "notes": ["Spin–orbit coupling is left out, which can move the gradients at and beside Au, In, Sn and Sb. In our tests it moved some heavy elements' by next to nothing, and Bi's in Bi₂Se₃ by over half.", "The line was fitted to shifts from −1.47 to +2.45 mm/s, so one outside that range may be further off."], "structure": {"cell": {"a": 5.676, "c": 11.46}, "sites": [["Au", "4c", 0, 0.5, 0], ["Au", "4e", 0, 0, 0.2492], ["In", "2a", 0, 0, 0], ["Sn", "2b", 0, 0, 0.5], ["Sb", "4d", 0, 0.5, 0.25]], "relaxed_in": "r²SCAN", "starting_structure": "a calculated one from the Alexandria database"}, "values": {"sites": {"Au1": {"isomer_shift_mm_per_s": null, "quadrupole_splitting_mm_per_s": 0.64, "Vzz_1e21_V_per_m2": 5.75, "asymmetry": 0.57, "Vzz_axis": "at right angles to c (towards a neighbouring In)"}, "Au2": {"isomer_shift_mm_per_s": null, "quadrupole_splitting_mm_per_s": 1.64, "Vzz_1e21_V_per_m2": 15.4, "asymmetry": 0, "Vzz_axis": "along c (along its bonds to In and Sn)"}}}, "ground_state": {"method": "r²SCAN", "program": "dft", "energy_above_hull_meV_per_atom": 39, "magnetic_order": "none"}, "notes_on_the_results": {"notes": ["The parameters are for atoms at rest. Velocities are for the γ ray of 77.3 keV. The splitting has the sign of eQVzz, for the ground level's tabulated quadrupole moment Q of +547 mb (Stone, IAEA, INDC(NDS)-0833, 2021). A site's number counts its element's sites in the structure's order.", "At Au1 the isomer shift comes out as +4.78 mm/s.", "At Au2 the isomer shift comes out as +4.42 mm/s.", "By Löwdin's projections in the DFT code, Au1's d orbitals hold 9.62 electrons, and dxy + dx²−y² − (dxz + dyz)/2 − dz² is −0.02, with z along the axis of Vzz; Au2's d orbitals hold 9.62 electrons, and dxy + dx²−y² − (dxz + dyz)/2 − dz² is −0.02, with z along the axis of Vzz. These counts move charge from anions to cations, so they compare only between sites with like neighbours, and to about 0.03 electron. A positive imbalance makes Vzz more positive, but uneven p orbitals, which aren't counted, often outweigh it.", "The isomer shift is against a source in Pt, from the density at the nucleus by a straight line that is fitted to the measured shifts of 12 sites. It misses those by nearly a fifth of their range, so the shift isn't given as a value.", "The remaining notes are on the crystal's structure and ground state.", "The crystal's relaxation began in space group Fmmm with 8 atoms in the primitive cell, and ended within 0.03 Å of the higher symmetry of space group I4/mmm."]}, "run_times": {"this_property": ["r²SCAN single point with electric field gradients (8 atoms, 2,000 k-points): 2.1 min on 4 vCPUs (Intel Xeon).", "r²SCAN single point with electric field gradients on a coarser k-mesh as a check (8 atoms, 1,024 k-points): 75 s on 4 vCPUs (Intel Xeon).", "r²SCAN single point (8 atoms, 432 k-points): 30 s on 4 vCPUs (AMD EPYC).", "Together these used 16 vCPU-minutes."]}}